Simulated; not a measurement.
{"film": "amorphous LaAlO₃", "guest": "Sc", "method": "Plane-wave PAW DFT in our DFT code, at Γ, in fixed periodic cells with one added atom of the guest. Many starts were proposed by a learned potential, and r²SCAN found every structure here, with a cutoff of 330 eV, coarse grids and a held total spin. Energies are single points at those structures, with a free spin and the program's search for lower electronic states, in r²SCAN, r²SCAN+rVV10 and PBEsol at 570 eV, and in HSE06 and DD-PBE0 at 510 eV. (The cutoffs are smooth, and the program's warnings quote their upper ends, 10% higher.) Another method may prefer another site, spin or path than r²SCAN's. DD-PBE0 is PBE0 with 1/ε∞ of exact exchange, here 0.29. A full shell with a wide gap was tested for a magnetic state only in r²SCAN. There is no spin–orbit coupling, and no thermal or zero-point term. A cell's highest filled and lowest empty Kohn–Sham levels are given where they lie at the guest, shifted for its images, which can put them outside the gap.", "cells": "The film is modelled by 6 periodic cells, with no surface, which were chosen from 8 for a low energy and a wide gap. First the learned potential PET-MAD-S 1.6 quenched them from the melt at a median rate of about 60 K/ps, with springs to keep hot anions from pairing. r²SCAN, in an earlier build of our DFT code, then aged each by keeping whichever of over 100 local disturbances lowered it, and r²SCAN+rVV10 relaxed it to zero stress. This record uses 2 of them.", "check_against_measurements": "We found no measured energy of solution or charge level to check these against. Ten ions' bonds in silica, two silicate glasses and As₂Se₃ were a mean of 3.7% from those in X-ray absorption, and mostly too long, which missed our mark of 3%. The measured ions have compensating charges nearby, which these lack, and six are in a glass of another composition.", "known_errors": "Cells scatter by a median 0.14 eV, and in 10 trials another seed's first search moved the stablest energy by a mean of 0.15 eV (each about 6% of a typical one), and at worst by 0.65 eV. In cells four times as large, 9 energies at charge +1 moved by a mean of 0.02 eV (about 1%), 16 at +2 by 0.10 eV (2%), and 10 at higher charges by 0.25 eV (5%), and at worst by 0.53 eV. About a tenth of charged sites have a potential that is centred away from the guest, and can be further off. VASP's r²SCAN, at the same structures, differed from 21 energies of solution by a mean of 0.04 eV (1.5%). A search twice as hard found a site over 0.1 eV lower for 16 of 81 charges, and ended that much higher for 3. Real films have rarer and deeper sites, and other defects, than a few small cells do, and their density may differ.", "film_alone": {"atoms_in_a_cell": {"Al": 21, "La": 21, "O": 63}, "density_g_per_cm3": 4.99, "r²SCAN_permittivity_at_Γ_as_a_median_of_three_cells": {"static": 16.14, "optical": 3.48}, "gap_at_Γ_eV": {"r²SCAN": 4.15, "r²SCAN+rVV10": 4.06, "PBEsol": 3.61, "HSE06": 5.2, "DD-PBE0": 6.3}}, "definitions": "An energy of solution is that of moving one atom from its own crystal (hcp Sc, relaxed in each semilocal method on a dense mesh), or from the vacuum, to the lowest site found in a cell. Any electrons go to or from the middle of that method's gap. A real contact sets another Fermi level, and each eV higher adds the charge × 1 eV, so a negative energy needn't mean that the metal dissolves. A charge is the whole cell's, and needn't be the guest's oxidation state. Its images are corrected by Kumagai and Oba's scheme. Charges from 0 to +3 were tried. A learned potential relaxed over 100 starts in a cell, in its voids and its bonds, and at each charge r²SCAN relaxed the lowest few and some others. In cell 1 r²SCAN also started from low sites found there for Au, Cr and W. In cell 2 r²SCAN also started from low sites found there for Fe, Ga and Ir. The guest replaces no atom, so a slow reaction with the film could end lower. A charge has values only if r²SCAN leaves no loose electron, hole or spin in the film in at least half of the cells, though the film's own bonds may take up or give a pair of electrons. A level under 0 or over the gap lies in a band. Two of the film's atoms count as bonded up to 0.33 Å over their covalent radii's sum, unless both are Si, Ge, B or P and they share two or more N, O or C neighbours. A bond is listed as broken or made only if their distance also changes by over 0.5 Å, and a metal's contacts with metals, Si or Ge aren't listed.", "stablest_charge_at_mid-gap": {"r²SCAN": "+3", "r²SCAN+rVV10": "+3", "PBEsol": "+3", "HSE06": "+3", "DD-PBE0": "+3"}, "its_mean_energy_of_solution_eV": {"from_its_crystal": {"r²SCAN": -4.65, "r²SCAN+rVV10": -4.92, "PBEsol": -4.53}, "from_the_free_atom": {"r²SCAN": -8.66, "r²SCAN+rVV10": -9.12, "PBEsol": -9.06, "HSE06": -8.73, "DD-PBE0": -8.98}}, "references'_moments_μB": {"the_free_atom": 1.0, "an_atom_of_its_crystal": {"r²SCAN": 0.7, "r²SCAN+rVV10": 0.7, "PBEsol": 0.0}}, "methods_agree_on": {"the_sign_from_its_crystal": true, "the_sign_from_the_free_atom": true}, "by_charge": {"+3": {"mean_from_its_crystal_eV": {"r²SCAN": -4.65, "r²SCAN+rVV10": -4.92, "PBEsol": -4.53}, "mean_from_the_free_atom_eV": {"r²SCAN": -8.66, "r²SCAN+rVV10": -9.12, "PBEsol": -9.06, "HSE06": -8.73, "DD-PBE0": -8.98}, "r²SCAN_lowest_sites": {"cell 1": {"from_its_crystal_eV": -4.42, "charge_correction_in_that_eV": 0.78, "film's_bonds_changed": {"broken": {"Al–O": 1, "La–O": 9}, "made": {"La–O": 12}}, "neighbours_Å": "O 2.00, O 2.02, O 2.05, O 2.11, O 2.19", "guest's_Bader_charge_e": 2.07, "cell's_moment_μB": 0, "atoms_within_3.6_Å_of_the_guest_xyz": "O -1.99 -0.11 -0.07; O 0.72 -0.76 1.73; O 0.21 -1.65 -1.19; O -0.09 1.88 0.96; O -0.07 1.03 -1.93; La -1.55 2.79 -0.61; La -1.78 -0.63 -2.66; Al -0.66 -3.15 -0.84; Al 2.37 -1.31 2.01; La -1.33 -1.71 2.68; Al 1.30 1.90 -2.62; Al -3.46 0.18 0.87"}, "cell 2": {"from_its_crystal_eV": -4.88, "charge_correction_in_that_eV": 0.83, "film's_bonds_changed": {"broken": {"La–O": 19}, "made": {"La–O": 13}}, "neighbours_Å": "O 2.00, O 2.03, O 2.05, O 2.10, O 2.18, O 2.67", "guest's_Bader_charge_e": 2.05, "cell's_moment_μB": 0, "atoms_within_3.6_Å_of_the_guest_xyz": "O -0.86 -1.80 0.03; O 1.95 0.39 -0.39; O -0.26 0.68 -1.92; O 0.15 1.37 1.59; O -2.05 0.72 0.22; O 1.55 -1.37 1.69; Al -1.58 1.27 1.83; Al 2.81 -0.71 0.63; Al -0.17 -0.43 -3.27; La -3.12 -1.41 0.45; O 0.32 -2.06 -2.82; La 2.20 1.55 -2.31; La -2.47 1.83 -1.86"}}}}, "charges_with_no_value": {"0": "In r²SCAN an electron lies in the film, away from the guest, in most or all of the cells.", "+1": "In r²SCAN an electron lies in the film, away from the guest, in most or all of the cells.", "+2": "In r²SCAN an electron lies in the film, away from the guest, in most or all of the cells."}, "run_times": ["the guest's starting places, by geometry alone, 2 runs: 7 s each on 4 vCPUs (AMD EPYC 9755).", "relaxations with a learned potential, and not DFT, 16 runs (106 atoms): 6 to 17 s each on one shared H100.", "relaxations at each charge, in r²SCAN at the searches' cutoff, in our DFT code, 2 runs (106 atoms): 81 to 86 s each on one H100.", "relaxations at each charge, in r²SCAN at the searches' cutoff, in our DFT code, 5 runs (106 atoms): 256 to 1,683 s each on 4 vCPUs (AMD EPYC 9755).", "relaxations of the film with the guest taken out, in r²SCAN at the searches' cutoff, in our DFT code, 6 runs (105 atoms): 500 to 977 s each on 4 vCPUs (AMD EPYC 9755).", "single points in r²SCAN, with the search for lower states, in our DFT code, 6 runs (105 atoms): 77 to 215 s each on 8 vCPUs (AMD EPYC 9755).", "single points in r²SCAN, then r²SCAN+rVV10, then PBEsol, with the search for lower states, in our DFT code, 6 runs (105 to 106 atoms): 85 to 506 s each on 8 vCPUs (AMD EPYC, AMD EPYC 9755, Intel Xeon).", "single points in HSE06, then DD-PBE0, with the search for lower states, in our DFT code, 2 runs (105 atoms): 16 to 19 s each on one H200.", "single points in HSE06, then DD-PBE0, with the search for lower states, in our DFT code, 4 runs (106 atoms): 15 to 41 s each on one H100.", "the free atom in r²SCAN, in our DFT code (1 atoms): 70 s on 8 vCPUs (AMD EPYC).", "the free atom in r²SCAN+rVV10, in our DFT code (1 atoms): 98 s on 8 vCPUs (AMD EPYC).", "the free atom in PBEsol, in our DFT code (1 atoms): 54 s on 8 vCPUs (AMD EPYC).", "the free atom in HSE06, in our DFT code (1 atoms): 101 s on 8 vCPUs (AMD EPYC).", "the free atom in DD-PBE0, in our DFT code (1 atoms): 139 s on 8 vCPUs (AMD EPYC 9755).", "the guest's own crystal, relaxed in r²SCAN, in our DFT code (2 atoms): 36 s on 8 vCPUs (AMD EPYC).", "the guest's own crystal, relaxed in r²SCAN+rVV10, in our DFT code (2 atoms): 35 s on 8 vCPUs (AMD EPYC).", "the guest's own crystal, relaxed in PBEsol, in our DFT code (2 atoms): 18 s on 8 vCPUs (AMD EPYC)."]}